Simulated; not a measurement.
{"formula": "BiGa2AlS6", "space_group": "C2/c", "property": "effective masses", "method": {"name": "r²SCAN without spin–orbit coupling or phonons, as the bare bands' conductivity masses, averaged over each edge's carriers at 300 K", "program": "The DFT code and BoltzTraP2 26.3.1", "known_error": "Without spin–orbit coupling, masses in compounds of Tl, Pb, Bi, Po or At can be far off, and in our tests on two lead chalcogenides were about four times the measured ones or more."}, "notes": ["A carrier's mass is the harmonic mean over directions.", "The distance to the next band is the least at one k-point, among the states within 0.1 eV of the edge.", "Spin–orbit coupling on its heavy atoms can change the masses markedly.", "Coordinates of k are in the reciprocal axes of the conventional cell.", "The remaining notes are on the crystal's structure and ground state.", "Without spin–orbit coupling, the gap in r²SCAN of a compound of Pb, Bi or Po can be far wider than the real one, as it is in PbTe and Bi₂Te₃.", "With spin–orbit coupling a gap in r²SCAN is usually too narrow, so it needn't be nearer the real one than the gap without."], "values": {"electron_mass_mₑ": 0.5, "electron_masses_by_direction_mₑ": {"along b": 0.34, "at 5° from c": 0.36, "at 5° from the normal to the bc plane": 3.1}, "electron_density_of_states_mass_mₑ": 0.91, "effective_density_of_conduction_states_at_300_K_per_cm3": 2.2e+19, "conduction_bottom_at": "near k = (0.24, 0, 0)", "distance_to_the_next_conduction_band_eV": 0.5, "hole_mass_mₑ": 1.6, "hole_masses_by_direction_mₑ": {"at 6° from a": 0.73, "at 6° from the normal to the ab plane": 2.6, "along b": 6.1}, "hole_density_of_states_mass_mₑ": 4.9, "effective_density_of_valence_states_at_300_K_per_cm3": 2.7e+20, "valence_top_at": "near k = (1, 0, −0.33)", "distance_to_the_next_valence_band_eV": 0.0}, "structure": {"cell": {"a": 12.524, "b": 11.605, "c": 6.916, "beta": 111.25}, "sites": [["Bi", "4e", 0, 0.1234, 0.25], ["Ga", "8f", 0.174, 0.4332, 0.2008], ["Al", "4e", 0, 0.7997, 0.25], ["S", "8f", 0.118, 0.0722, 0.668], ["S", "8f", 0.1269, 0.2529, 0.059], ["S", "8f", 0.1342, 0.4145, 0.492]], "relaxed_in": "r²SCAN", "starting_structure": "a calculated one from the Alexandria database"}, "ground_state": {"method": "r²SCAN", "program": "dft", "energy_above_hull_meV_per_atom": 107, "magnetic_order": "none"}, "run_times": {"this_property": ["r²SCAN single point with band energies, 6 runs (20 atoms, 24 k-points): from 16 s to 61 s (both of those: bands at 320 k-points) on 16 vCPUs, summing to 3.5 min.", "r²SCAN single point with band energies (20 atoms, 24 k-points, bands at 2 k-points): 19 s on 4 vCPUs (Intel Xeon).", "BoltzTraP2, band interpolation and Boltzmann transport (20 atoms, 6 bands, 743 irreducible k-points): 20 s on 4 vCPUs (Intel Xeon).", "Together these used 58 vCPU-minutes."]}}